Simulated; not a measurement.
{"series": "W adatoms on Ag(111), under strain", "what_changes": "the biaxial strain", "about": "These values are gathered from the members' own records, and the series may have further members that aren't given here. A pair of members is compared in the methods that have both. The methods disagree on it if two put it in opposite orders, each by more than any stated margin, and it's otherwise too close to tell if one is within that margin. Signs are counted likewise. A percentage is null where the mean size is within the margin. Agreement between methods doesn't show that they're right.", "quantities": [{"quantity": "barrier for hopping, in the easiest direction, in eV", "methods_and_checks": [{"for": ["3% of biaxial compression", "1.5% of biaxial compression", "1.5% of biaxial tension", "3% of biaxial tension"], "about": "Plane-wave PAW in the DFT code. Sites and paths were searched on a learned potential that was corrected to each member's first method, and were converged in every semilocal one, while any hybrid's values are single points. A barrier for hopping is the highest saddle on the lowest route that was found from the adatom's lowest site to a copy of it, less that site's energy. On flat faces, mostly of metals, r²SCAN+rVV10's barriers have a median error of 26% against 87 measurements, which misses our mark of 20%. No strained, capped, alloyed or partly covered metal was among them."}, {"for": ["no strain"], "about": "Plane-wave PAW in the DFT code. Sites and paths were searched on a learned potential that was corrected to each member's first method, and were converged in every semilocal one, while any hybrid's values are single points. A barrier for hopping is the highest saddle on the lowest route that was found from the adatom's lowest site to a copy of it, less that site's energy. On flat faces, mostly of metals, r²SCAN+rVV10's barriers have a median error of 26% against 87 measurements, which misses our mark of 20%."}], "members": [{"member": "3% of biaxial compression", "r²SCAN+rVV10": 0.024, "PBEsol": 0.023, "RPBE": 0.017}, {"member": "1.5% of biaxial compression", "r²SCAN+rVV10": 0.033, "PBEsol": 0.031, "RPBE": 0.024}, {"member": "no strain", "r²SCAN+rVV10": 0.037, "PBEsol": 0.033, "RPBE": 0.026}, {"member": "1.5% of biaxial tension", "r²SCAN+rVV10": 0.036, "PBEsol": 0.03, "RPBE": 0.023}, {"member": "3% of biaxial tension", "r²SCAN+rVV10": 0.029, "PBEsol": 0.022, "RPBE": 0.018}], "agreement": {"margin": 0.02, "all methods": {"on_each_member's_sign": {"agree": 3, "disagree": 0, "too_close_to_tell": 2}, "on_each_pair's_order": {"agree": 0, "disagree": 0, "too_close_to_tell": 10}}, "PBEsol against r²SCAN+rVV10": {"on_each_member's_sign": {"agree": 5, "disagree": 0}, "on_each_pair's_order": {"agree": 0, "disagree": 0, "too_close_to_tell": 10}, "mean_difference": -0.004, "mean_absolute_difference_as_percent_of_the_mean_size": 12.6, "mean_absolute_difference_in_changes_between_members_as_percent_of_their_mean_size": null}, "RPBE against r²SCAN+rVV10": {"on_each_member's_sign": {"agree": 3, "disagree": 0, "too_close_to_tell": 2}, "on_each_pair's_order": {"agree": 0, "disagree": 0, "too_close_to_tell": 10}, "mean_difference": -0.0102, "mean_absolute_difference_as_percent_of_the_mean_size": 32.1, "mean_absolute_difference_in_changes_between_members_as_percent_of_their_mean_size": null}}}, {"quantity": "adsorption energy, in eV", "methods_and_checks": ["Plane-wave PAW in the DFT code. Sites and paths were searched on a learned potential that was corrected to each member's first method, and were converged in every semilocal one, while any hybrid's values are single points. An adsorption energy is from the clean slab and the free atom, and is negative where the atom binds. Against 26 measured adsorption energies of metal atoms, nearly all on metals, r²SCAN+rVV10's median error is 26% (0.53 eV; always guessing the measured median gives 15%), and it binds too strongly in 21. That misses our mark of 10%."], "members": [{"member": "3% of biaxial compression", "r²SCAN+rVV10": -2.236, "PBEsol": -2.601, "RPBE": -1.752}, {"member": "1.5% of biaxial compression", "r²SCAN+rVV10": -2.288, "PBEsol": -2.695, "RPBE": -1.791}, {"member": "no strain", "r²SCAN+rVV10": -2.347, "PBEsol": -2.745, "RPBE": -1.851}, {"member": "1.5% of biaxial tension", "r²SCAN+rVV10": -2.382, "PBEsol": -2.757, "RPBE": -1.884}, {"member": "3% of biaxial tension", "r²SCAN+rVV10": -2.395, "PBEsol": -2.765, "RPBE": -1.915}], "agreement": {"margin": 0.02, "all methods": {"on_each_member's_sign": {"agree": 5, "disagree": 0}, "on_each_pair's_order": {"agree": 7, "disagree": 0, "too_close_to_tell": 3}}, "PBEsol against r²SCAN+rVV10": {"on_each_member's_sign": {"agree": 5, "disagree": 0}, "on_each_pair's_order": {"agree": 7, "disagree": 0, "too_close_to_tell": 3}, "mean_difference": -0.383, "mean_absolute_difference_as_percent_of_the_mean_size": 16.4, "mean_absolute_difference_in_changes_between_members_as_percent_of_their_mean_size": 27.2}, "RPBE against r²SCAN+rVV10": {"on_each_member's_sign": {"agree": 5, "disagree": 0}, "on_each_pair's_order": {"agree": 9, "disagree": 0, "too_close_to_tell": 1}, "mean_difference": 0.491, "mean_absolute_difference_as_percent_of_the_mean_size": 21.1, "mean_absolute_difference_in_changes_between_members_as_percent_of_their_mean_size": 11.9}}}]}